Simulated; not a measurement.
{"formula": "Ti8VSi2", "space_group": "C2/m", "property": "altermagnetism and spin splitting", "method": {"name": "r²SCAN", "program": "dft", "known_error": "Its classing of a given order agreed with a second analysis for all 137 antiferromagnets in our tests, so it is as sure as the calculated order and structure."}, "notes": ["The remaining notes are on the crystal's structure and ground state.", "A non-collinear magnetic order, of which none was calculated, may be lower.", "r²SCAN can give a metal moments that are too large, or that the real one lacks, and can choose the wrong order."], "values": {"is_altermagnet": false, "largest_spin_moment_within_a_sphere_μB": 1.55}, "structure": {"cell": {"a": 14.888, "b": 3.858, "c": 6.829, "beta": 114.53}, "sites": [["Ti", "4i", 0.0865, 0, 0.4601], ["Ti", "4i", 0.1752, 0, 0.9246], ["Ti", "4i", 0.3237, 0, 0.7273], ["Ti", "4i", 0.4637, 0, 0.2154], ["V", "2a", 0, 0, 0], ["Si", "4i", 0.3046, 0, 0.3259]], "relaxed_in": "r²SCAN", "starting_structure": "a calculated one from the Alexandria database"}, "ground_state": {"method": "r²SCAN", "program": "dft", "energy_above_hull_meV_per_atom": 103, "magnetic_order": "antiferromagnetic"}, "notes_on_the_results": {"notes": ["In the calculated order, spins are opposed in all of the V–V pairs at 3.86 Å. The real crystal's pattern can be another.", "It isn't an altermagnet, since a translation takes one spin's atoms to the other's, which makes the two spins' bands the same at every k-point. None of the orders that were searched is one."]}}